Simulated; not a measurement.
{"formula": "SnB2O3F2", "space_group": "P31m", "property": "shifts of the vibrations at Γ with pressure", "method": {"name": "harmonic modes at Γ, from force constants by displacements in r²SCAN+rVV10, in cells with 2% less and more volume, with the shape and atoms relaxed", "program": "Our DFT code, with our own scripts for the modes and their slopes", "known_error": "In our tests on 14 insulators without moments, half of 62 measured slopes, all under 10 cm⁻¹ per GPa, were met within 0.4, and nine in ten within 1.1."}, "notes": ["A Grüneisen parameter is −d ln ν/d ln V, and a slope is that times the frequency over the bulk modulus, both at zero pressure and 0 K.", "In our tests, two codes' Grüneisen parameters differed by up to 0.15 for lines above 170 cm⁻¹, and mostly by up to 0.4 for those from 90 to 150, and none under 90 was compared. For a line near 90 cm⁻¹ that pressure softens fast, they were −5.9 and −4.4.", "Polar modes are taken at their transverse frequencies.", "The values leave out spin–orbit coupling.", "The remaining notes are on the crystal's structure and ground state.", "The gap in r²SCAN+rVV10 is typically 20 to 30% too narrow, by our tests."], "values": {"highest_mode_slope_cm-1_per_GPa": -9.2, "highest_mode_gruneisen_parameter": -0.54, "least_gruneisen_parameter_of_modes_from_50_cm-1": -0.58, "modes": [{"frequency_cm-1": 127, "symmetry": "E", "allowed_in": "Raman and infrared", "gruneisen_parameter": 0.6, "slope_cm-1_per_GPa": 1.3, "kinetic_energy_and_motion": "Sn 46%, O 27%, F 17%"}, {"frequency_cm-1": 182, "symmetry": "A1", "allowed_in": "Raman and infrared", "gruneisen_parameter": -0.12, "slope_cm-1_per_GPa": -0.4, "kinetic_energy_and_motion": "Sn 46%, O 26%, F 22%"}, {"frequency_cm-1": 217, "symmetry": "E", "allowed_in": "Raman and infrared", "gruneisen_parameter": 0.9, "slope_cm-1_per_GPa": 3.3, "kinetic_energy_and_motion": "F 63%, O 36%"}, {"frequency_cm-1": 328, "symmetry": "E", "allowed_in": "Raman and infrared", "gruneisen_parameter": 0.49, "slope_cm-1_per_GPa": 2.7, "kinetic_energy_and_motion": "F 78%, O 18%"}, {"frequency_cm-1": 400, "symmetry": "A1", "allowed_in": "Raman and infrared", "gruneisen_parameter": 0.62, "slope_cm-1_per_GPa": 4.2, "kinetic_energy_and_motion": "O 89%"}, {"frequency_cm-1": 450, "symmetry": "A2", "allowed_in": "neither Raman nor infrared", "gruneisen_parameter": 0.29, "slope_cm-1_per_GPa": 2.2, "kinetic_energy_and_motion": "F 77%, B 19%"}, {"frequency_cm-1": 520, "symmetry": "E", "allowed_in": "Raman and infrared", "gruneisen_parameter": 0.15, "slope_cm-1_per_GPa": 1.3, "kinetic_energy_and_motion": "O 70%, F 21%"}, {"frequency_cm-1": 730, "symmetry": "A1", "allowed_in": "Raman and infrared", "gruneisen_parameter": 0.07, "slope_cm-1_per_GPa": 0.9, "kinetic_energy_and_motion": "O 57%, F 42%"}, {"frequency_cm-1": 745, "symmetry": "E", "allowed_in": "Raman and infrared", "gruneisen_parameter": 0.21, "slope_cm-1_per_GPa": 2.6, "kinetic_energy_and_motion": "O 82%, B 15%"}, {"frequency_cm-1": 877, "symmetry": "A2", "allowed_in": "neither Raman nor infrared", "gruneisen_parameter": -0.58, "slope_cm-1_per_GPa": -8.5, "kinetic_energy_and_motion": "B 65%, F 23%; stretches B–F"}, {"frequency_cm-1": 908, "symmetry": "E", "allowed_in": "Raman and infrared", "gruneisen_parameter": 0.77, "slope_cm-1_per_GPa": 11.7, "kinetic_energy_and_motion": "B 59%, O 41%; stretches B–O"}, {"frequency_cm-1": 973, "symmetry": "E", "allowed_in": "Raman and infrared", "gruneisen_parameter": 0.48, "slope_cm-1_per_GPa": 7.8, "kinetic_energy_and_motion": "B 93%; stretches B–O"}, {"frequency_cm-1": 982, "symmetry": "A2", "allowed_in": "neither Raman nor infrared", "gruneisen_parameter": 0.32, "slope_cm-1_per_GPa": 5.2, "kinetic_energy_and_motion": "O 85%, B 15%; stretches B–O"}, {"frequency_cm-1": 1021, "symmetry": "A1", "allowed_in": "Raman and infrared", "gruneisen_parameter": -0.54, "slope_cm-1_per_GPa": -9.2, "kinetic_energy_and_motion": "B 83%; stretches B–F"}], "bulk_modulus_GPa": 60, "percent_change_of_axes_for_1_percent_of_volume": {"a": 0.13, "c": 0.75}}, "structure": {"cell": {"a": 4.497, "c": 4.67}, "sites": [["Sn", "1a", 0, 0, 0], ["B", "2b", "1/3", "2/3", 0.4104], ["O", "3c", 0.3924, 0, 0.3059], ["F", "2b", "1/3", "2/3", 0.7148]], "relaxed_in": "r²SCAN+rVV10", "starting_structure": "a calculated one from the Open Quantum Materials Database"}, "ground_state": {"method": "r²SCAN+rVV10", "program": "our DFT code", "energy_above_hull_meV_per_atom": 0, "magnetic_order": "none"}, "repeats": [{"of": "the vibrations' shifts with pressure", "report": ["The three cells' force constants were calculated again, by displacements in VASP with r²SCAN+rVV10, which gives a Grüneisen parameter of −0.58 at 866 cm⁻¹ and −0.53 at 1010 cm⁻¹. The strained cells and the bulk modulus are the first calculation's, and weren't repeated."]}], "notes_on_the_results": {"notes": ["A separate calculation of its harmonic spectrum, by frozen waves, found no imaginary mode at its own wavevectors."]}, "run_times": {"this_property": ["Our DFT code, r²SCAN+rVV10 relaxation in a fixed cell, 5 runs (8 atoms, 648 k-points): from 4 s (1 step) to 11 s (2 steps) on 16 vCPUs, summing to 40 s.", "Our DFT code, r²SCAN+rVV10 finite-difference Γ-point phonons with their ground state, 3 runs (8 atoms, 5×5×5 k-mesh): 11 to 20 s each on 16 vCPUs, summing to 43 s.", "Together these used 22 vCPU-minutes."]}}